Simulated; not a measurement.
{"formula": "KYP4O12", "space_group": "C2/c", "property": "lattice thermal conductivity", "of": {"temperature_K": 600}, "method": {"name": "the phonons' Boltzmann equation with three-phonon, four-phonon and isotope scattering, and wave-like tunnelling between branches, on forces from r²SCAN", "program": "The DFT code, phono3py 4.13 and FourPhonon 1.3, with our own scripts for the force constants", "known_error": "In our test of r²SCAN near 300 K on 7 crystals with such strongly damped phonons, it was typically a factor of 1.4 from the measured value, and mostly too low."}, "notes": ["The conductivity is a mean over directions, for the perfect lattice as it is at 0 K, whether or not that survives to this temperature.", "The force constants were fitted to the forces in 70 randomly displaced supercells, with Born charges found by perturbation theory with r²SCAN.", "The strongest bonds set the cubic forces' share, which says little of a loosely held atom.", "The carriers' medians are weighted by the heat that each mode carries, and that of the free path needn't be the product of the other two. These medians follow whichever modes still carry the heat, so more scattering can raise them.", "Branches are counted from the lowest at each wavevector.", "The phonons' mesh has 150 wavevectors, and a listed mode's share of the heat is that of all its equivalent wavevectors together. The modes nearest Γ also stand for the longer waves that the mesh misses, so their shares, and those of the lowest frequencies, depend on the mesh. The four-phonon rates are sampled at random, so the lifetime and share of a mode that is scattered mostly that way can be far off.", "Tunnelling between branches is in the conductivity, and is left out of the shares of the heat and of the medians.", "Wavevectors q are in the reciprocal axes of the conventional cell.", "The remaining notes are on the crystal's structure and ground state.", "The gap in r²SCAN is typically 20 to 30% too narrow, by our tests."], "caution": "Some of these results are doubtful; see the notes after them.", "values": {"conductivity_W_per_m_K": 1.1, "conductivity_by_axis_W_per_m_K": {"a": 1.1, "b": 1.1, "c": 1.0}, "principal_conductivities_W_per_m_K": [0.96, 1.1, 1.1], "isotopically_pure_conductivity_W_per_m_K": 1.1, "conductivity_in_100_nm_grains_W_per_m_K": 1.0, "conductivity_by_axis_within_one_100_nm_grain_W_per_m_K": {"a": 1.1, "b": 1.0, "c": 0.97}, "frequency_below_which_heat_is_carried_in_100_nm_grains_cm-1": {"50%": 80, "90%": 793}, "percent_of_heat_by_the_lowest_three_branches_in_100_nm_grains": 20, "lattice_thermal_diffusivity_mm2_per_s": 0.39, "isochoric_heat_capacity_MJ_per_m3_K": 2.7, "heat_carriers": {"median_free_path_nm": 1.7, "median_speed_km_per_s": 2.4, "median_lifetime_ps": 0.79, "percent_of_heat_capacity_that_carries_half_the_heat": 1.5}, "frequency_below_which_heat_is_carried_cm-1": {"50%": 74, "90%": 734}, "percent_of_heat_by_frequency_cm-1": {"0 to 200": 70, "200 to 400": 8, "400 to 600": 10, "600 to 800": 2, "800 to 1000": 0, "1000 to 1200": 4, "over 1200": 5}, "percent_of_heat_by_branch": {"1": 2, "2": 7, "3": 11, "4": 19, "5": 12, "6": 4, "7 to 108": 44}, "modes_that_carry_the_most_heat": [{"branch": 4, "at": "q = (0, 0, 1/5)", "equivalent_wavevectors": 2, "frequency_cm-1": 39, "speed_km_per_s": 5.4, "lifetime_ps": 5.4, "percent_of_heat": 5.9}, {"branch": 4, "at": "q = (0, 1/3, 0)", "equivalent_wavevectors": 2, "frequency_cm-1": 40, "speed_km_per_s": 4.2, "lifetime_ps": 4.1, "percent_of_heat": 4.2}, {"branch": 5, "at": "q = (0, 1/3, 1/5)", "equivalent_wavevectors": 4, "frequency_cm-1": 61, "speed_km_per_s": 4.5, "lifetime_ps": 1.6, "percent_of_heat": 2.8}, {"branch": 2, "at": "q = (0, 1/3, 1/5)", "equivalent_wavevectors": 4, "frequency_cm-1": 31, "speed_km_per_s": 2.5, "lifetime_ps": 4.3, "percent_of_heat": 2.3}, {"branch": 2, "at": "q = (1/5, 0, 0)", "equivalent_wavevectors": 2, "frequency_cm-1": 31, "speed_km_per_s": 3.3, "lifetime_ps": 3.7, "percent_of_heat": 2.0}, {"branch": 3, "at": "q = (0, 1/3, 0)", "equivalent_wavevectors": 2, "frequency_cm-1": 30, "speed_km_per_s": 3.0, "lifetime_ps": 3.4, "percent_of_heat": 1.8}, {"branch": 5, "at": "q = (1/5, 1/3, 0)", "equivalent_wavevectors": 4, "frequency_cm-1": 62, "speed_km_per_s": 4.1, "lifetime_ps": 1.2, "percent_of_heat": 1.8}, {"branch": 1, "at": "q = (1/5, 0, −1/5)", "equivalent_wavevectors": 2, "frequency_cm-1": 26, "speed_km_per_s": 2.7, "lifetime_ps": 3.3, "percent_of_heat": 1.3}], "heat_capacity_weighted_anharmonic_linewidth_percent_of_frequency": 7.9, "cubic_forces_at_classical_thermal_displacements_percent_of_harmonic": 18, "four_phonon_percent_of_heat_carrying_phonons_scattering": 28, "tunnelling_percent_of_conductivity": 59}, "structure": {"cell": {"a": 7.815, "b": 12.323, "c": 10.442, "beta": 111.01}, "sites": [["K", "4e", 0, 0.1838, 0.25], ["Y", "4e", 0, 0.8807, 0.25], ["P", "8f", 0.0426, 0.3283, 0.9977], ["P", "8f", 0.2192, 0.4767, 0.4397], ["O", "8f", 0.057, 0.242, 0.6008], ["O", "8f", 0.0681, 0.4288, 0.9109], ["O", "8f", 0.098, 0.3708, 0.4322], ["O", "8f", 0.1459, 0.011, 0.4177], ["O", "8f", 0.2129, 0.2998, 0.1144], ["O", "8f", 0.2196, 0.0282, 0.6786]], "relaxed_in": "r²SCAN", "starting_structure": "a measured one from the Crystallography Open Database"}, "ground_state": {"method": "r²SCAN", "program": "dft", "energy_above_hull_meV_per_atom": 0, "magnetic_order": "none"}, "notes_on_the_results": {"notes": ["The direction of the lowest principal value lies 6° from the normal to a and b.", "The conductivity would be 21% higher without four-phonon scattering, and unchanged in the relaxation-time approximation.", "Our own correction for the longest sound waves, which phono3py's mesh samples poorly, gives 5% of the conductivity.", "The grains' walls are taken to scatter every phonon. The conductivity in grains includes 0.62 W/(m K) of tunnelling, which was calculated again with the walls' scattering added to the modes' widths. The values by axis within one grain include tunnelling.", "Tunnelling isn't calculated again for the mean values without four-phonon scattering and with one isotope of each element, but is held at 0.62 W/(m K).", "By the fitted force constants, the lowest optical mode at Γ is 20 cm⁻¹, with 69% of its kinetic energy on K and 20% on O; and the lowest mode of the waves that double the cell, at q = (0, 0, 1/2), is 26 cm⁻¹, with 70% of its kinetic energy on K and 18% on O. Under 40 cm⁻¹ the fit can be off by tens of cm⁻¹, and can hide a weak instability. A mode can be low because its atoms are heavy, so these shares needn't show which atom is held most loosely.", "At 600 K its phonons are strongly damped. Heat then also shifts their frequencies, which is left out, and can change the value by a third or more.", "In its harmonic spectrum, by frozen waves, a mode at Γ or on the zone's boundary is too soft, beside the calculation's noise, to be sure of its frequency or that it's real."]}, "run_times": {"this_property": ["Drawing of randomly displaced supercells: 4 s on 4 vCPUs (Intel Xeon).", "r²SCAN single point, 74 runs: from 6 s (108 atoms, 4 k-points) to 58 s (180 atoms, 4 k-points) on 16 vCPUs, summing to 27 min.", "r²SCAN DFPT permittivity and Born charges with their ground state (36 atoms, 24 k-points, further k-points of its own for the field's response): 28 s on 16 vCPUs (Intel Xeon).", "phono3py and FourPhonon, phonon Boltzmann transport with three-phonon scattering and randomly sampled four-phonon processes, after a fit of force constants to given forces (36 atoms, 150 three-phonon q-points): 14 min on 16 vCPUs (AMD EPYC).", "Together these used 11 vCPU-hours."]}}